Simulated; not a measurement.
{"series": "Loss of NHMe from MMe3(NHMe) as a radical, in the gas", "what_changes": "the central atom, M", "about": "These values are gathered from the members' own records, and the series may have further members that aren't given here. A pair of members is compared in the methods that have both. The methods disagree on it if two put it in opposite orders, each by more than any stated margin, and it's otherwise too close to tell if one is within that margin. Signs are counted likewise. A percentage is null where the mean size is within the margin. Agreement between methods doesn't show that they're right.", "quantities": [{"quantity": "the reaction's enthalpy at 298 K, in kJ/mol", "methods_and_checks": ["Single points, in Gaussian bases, on PBE0-D3(BJ) structures, with shared vibrational and spin–orbit terms. CCSD(T) is in a triple-zeta basis, with MP2's correction to quadruple zeta. A member may never have been made. The check that follows covers only the members that are marked as within it. On 36 measured main-group bond enthalpies (nearly all to H, halogens or alkyls, and none of them to Ga or In), ωB97M-V is off by a mean of 10 kJ/mol (3.1%), and passes the marks that were set beforehand."], "members": [{"member": "SiMe3(NHMe)", "ωB97M-V": 429.8, "PBE0-D3(BJ)": 401.4, "r²SCAN-D4": 389.5, "ωB97M(2)": 429.7, "CCSD(T)": 424.1}, {"member": "GeMe3(NHMe)", "ωB97M-V": 338.7, "PBE0-D3(BJ)": 326.0, "r²SCAN-D4": 313.3, "ωB97M(2)": 348.6, "CCSD(T)": 346.8}, {"member": "SnMe3(NHMe)", "ωB97M-V": 289.0, "PBE0-D3(BJ)": 275.9, "r²SCAN-D4": 262.6, "ωB97M(2)": 296.9, "CCSD(T)": 295.3}], "agreement": {"margin": 4.0, "all methods": {"on_each_member's_sign": {"agree": 3, "disagree": 0}, "on_each_pair's_order": {"agree": 3, "disagree": 0}}, "PBE0-D3(BJ) against ωB97M-V": {"on_each_member's_sign": {"agree": 3, "disagree": 0}, "on_each_pair's_order": {"agree": 3, "disagree": 0}, "mean_difference": -18.1, "mean_absolute_difference_as_percent_of_the_mean_size": 5.1, "mean_absolute_difference_in_changes_between_members_as_percent_of_their_mean_size": 11.2}, "r²SCAN-D4 against ωB97M-V": {"on_each_member's_sign": {"agree": 3, "disagree": 0}, "on_each_pair's_order": {"agree": 3, "disagree": 0}, "mean_difference": -30.7, "mean_absolute_difference_as_percent_of_the_mean_size": 8.7, "mean_absolute_difference_in_changes_between_members_as_percent_of_their_mean_size": 10.6}, "ωB97M(2) against ωB97M-V": {"on_each_member's_sign": {"agree": 3, "disagree": 0}, "on_each_pair's_order": {"agree": 3, "disagree": 0}, "mean_difference": 5.9, "mean_absolute_difference_as_percent_of_the_mean_size": 1.7, "mean_absolute_difference_in_changes_between_members_as_percent_of_their_mean_size": 7.1}, "CCSD(T) against ωB97M-V": {"on_each_member's_sign": {"agree": 3, "disagree": 0}, "on_each_pair's_order": {"agree": 3, "disagree": 0}, "mean_difference": 2.9, "mean_absolute_difference_as_percent_of_the_mean_size": 1.9, "mean_absolute_difference_in_changes_between_members_as_percent_of_their_mean_size": 9.8}}}, {"quantity": "the length of the bond that breaks, in Å", "methods_and_checks": ["Relaxed in PBE0-D3(BJ), in the DFT code. On 33 measured gas-phase bond lengths, PBE0-D3(BJ) is off by a mean of 0.009 Å (0.5%), and passes the marks that were set beforehand."], "members": [{"member": "SiMe3(NHMe)", "PBE0-D3(BJ)": 1.729}, {"member": "GeMe3(NHMe)", "PBE0-D3(BJ)": 1.847}, {"member": "SnMe3(NHMe)", "PBE0-D3(BJ)": 2.042}]}]}